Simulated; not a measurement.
{"formula": "MnNi14Sb", "space_group": "P4/mmm", "property": "relaxed structure and formation energy", "method": {"name": "r²SCAN", "program": "dft", "known_error": "On magnetic metals in our tests, it missed measured formation enthalpies by 0.08 eV per atom and volumes by 2% on average. Its competing phases and elements may have used any of our builds. Put on one zero, their energies agreed within 0.13 meV per atom in nine of ten, but about one magnetic run in fifty ended in another state."}, "notes": ["A learned potential took the relaxation's first steps, and DFT finished it. No distortion of lower symmetry was looked for, except any that an order of spins or orbitals brings, so the crystal may be unstable against one.", "The values with spin–orbit coupling rest on a further run, with no atom moved and the spins started along c. All the others leave it out.", "The hull is built from a list of measured and predicted phases of these elements, in the same method. Most of those were relaxed by a learned potential and then loosely by DFT, which in a few left the potential's cell as it was.", "In our tests the cohesive energies of 22 transition metals missed by 0.4 eV per atom on average, and a compound carries its elements' errors in proportion.", "The states at the Fermi level are averaged over about 0.1 eV.", "A label such as Ni1 counts that element's sites, in the structure's order.", "Our list of phases has no other structure of this formula, so none was compared.", "r²SCAN can give a metal moments that are too large, or that the real one lacks, and can choose the wrong order."], "structure": {"cell": {"a": 5.031, "c": 7.102}, "sites": [["Mn", "1a", 0, 0, 0], ["Ni", "1b", 0, 0, 0.5], ["Ni", "1d", 0.5, 0.5, 0.5], ["Ni", "2e", 0, 0.5, 0.5], ["Ni", "2f", 0, 0.5, 0], ["Ni", "8r", 0.2465, 0.2465, 0.2619], ["Sb", "1c", 0.5, 0.5, 0]], "relaxed_in": "r²SCAN", "before_relaxation": {"source": "a calculated one from the Alexandria database", "space_group": "P4/mmm", "cell": {"a": 5.091, "c": 7.115}, "sites": [["Mn", "1a", 0, 0, 0], ["Ni", "1b", 0, 0, 0.5], ["Ni", "1d", 0.5, 0.5, 0.5], ["Ni", "2e", 0, 0.5, 0.5], ["Ni", "2f", 0, 0.5, 0], ["Ni", "8r", 0.2458, 0.2458, 0.2601], ["Sb", "1c", 0.5, 0.5, 0]]}}, "values": {"formation_energy_eV_per_atom": -0.04, "energy_above_hull_meV_per_atom": 42, "cohesive_energy_eV_per_atom": 4.47, "band_gap_eV": 0.0, "states_at_fermi_level_per_eV_per_atom": 1.18, "unenhanced_sommerfeld_coefficient_mJ_per_K2_per_mol_of_atoms": 2.78, "density_g_per_cm3": 9.23, "volume_Å3_per_atom": 11.23, "magnetic_order": "ferromagnetic", "kind_of_order_is_decided_in_this_method": true, "net_moment_μB_per_formula_unit": 12.21, "formation_energy_with_spin_orbit_eV_per_atom": -0.039, "band_gap_with_spin_orbit_eV": 0.0, "states_at_fermi_level_with_spin_orbit_per_eV_per_atom": 1.16, "dimensions_of_bonding": 3, "is_polar": false, "nearest_neighbours_Å": {"Ni–Ni": 2.44, "Mn–Ni": 2.52, "Ni–Sb": 2.52}, "neighbours": {"Mn": "12 Ni (4 at 2.52 and 8 at 2.56 Å) [cuboctahedron]", "Ni1, Ni2 and Ni3": "12 Ni at 2.44 to 2.52 Å [cuboctahedron]", "Ni4": "2 Mn at 2.52 Å, 2 Sb at 2.52 Å and 8 Ni at 2.57 Å [cuboctahedron]", "Ni5": "10 Ni at 2.44 to 2.57 Å, 1 Mn at 2.56 Å and 1 Sb at 2.59 Å [cuboctahedron]", "Sb": "12 Ni (4 at 2.52 and 8 at 2.59 Å) [cuboctahedron]"}, "shortest_distances_of_other_pairs_Å": {"Mn–Sb": 3.56}, "lowest_mixture_of_other_formulas": [{"formula": "Ni", "share_of_atoms": 0.625}, {"formula": "MnNi3", "space_group": "Pm-3m", "share_of_atoms": 0.25, "formation_energy_eV_per_atom": -0.203, "structure_is_from": "the Materials Project"}, {"formula": "NiSb", "space_group": "P6_3/mmc", "share_of_atoms": 0.125, "formation_energy_eV_per_atom": -0.255, "structure_is_from": "the Materials Project"}], "energy_above_that_mixture_meV_per_atom": 42}, "notes_on_the_results": {"notes": ["The formation energy is relative to antiferromagnetic δ-Mn (lower in r²SCAN than its usual form), ferromagnetic fcc Ni and rhombohedral Sb.", "The relaxed crystal is itself among the listed phases, one from Alexandria."]}, "run_times": {"relaxation_and_ground_state": ["The learned potential PET-OMat, first guess at the structure, which DFT may not use (16 atoms): 7 s on 4 vCPUs (Intel Xeon).", "r²SCAN single point, 3 runs (16 atoms, spin-polarised): from 37 s (64 k-points) to 48 s (256 k-points, light settings) on 4 vCPUs (Intel Xeon), summing to 2.2 min.", "r²SCAN single point (16 atoms, 1,210 k-points, spin-polarised): 47 s on 16 vCPUs (Intel Xeon).", "r²SCAN relaxation (16 atoms, 216 k-points, spin-polarised, 4 steps): 22 s on 16 vCPUs (Intel Xeon).", "r²SCAN single point, 7 runs (spin-polarised): from 64 s (32 atoms, 128 k-points, light settings) to 4.8 min (64 atoms, 64 k-points, light settings) on 16 vCPUs (Intel Xeon), summing to 17 min.", "r²SCAN relaxation (32 atoms, 128 k-points, spin-polarised, 6 steps): 16 min on 16 vCPUs (Intel Xeon).", "r²SCAN single point with band energies (16 atoms, 1,210 k-points, bands at 138 k-points, spin-polarised): 2.2 min on 16 vCPUs (Intel Xeon).", "r²SCAN single point with density of states (16 atoms, 108 k-points, 864-point k-mesh for the density of states, spin-polarised): 15 s on 16 vCPUs (AMD EPYC).", "r²SCAN+SOC single point with density of states (16 atoms, 108 k-points, 864-point k-mesh for the density of states): 2.1 min on 16 vCPUs (Intel Xeon).", "Together these used 10 vCPU-hours."]}}